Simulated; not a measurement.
{"formula": "Sc4Nb2Ge3C3", "space_group": "C2/c", "property": "electric field gradients and quadrupole couplings", "method": {"name": "r²SCAN", "program": "dft", "known_error": "In our tests on 74 crystals, 83 quadrupole couplings of various elements lay typically 10% from the measured ones, and within 25% four times in five, though small ones can be far off."}, "notes": ["The gradients are for atoms at rest. Vzz is the tensor's principal value of largest size. A coupling is the size of eQVzz/h, for the isotope's tabulated quadrupole moment Q (Stone, IAEA, INDC(NDS)-0833, 2021). A site's number counts its element's sites in the structure's order."], "structure": {"cell": {"a": 9.821, "b": 5.682, "c": 13.893, "beta": 103.96}, "sites": [["Sc", "8f", 0.1154, 0.0759, 0.0955], ["Sc", "8f", 0.2139, 0.0879, 0.4045], ["Nb", "8f", 0.0596, 0.4132, 0.9198], ["Ge", "4e", 0, 0.8668, 0.25], ["Ge", "8f", 0.1413, 0.4446, 0.2485], ["C", "4c", 0.25, 0.25, 0], ["C", "8f", 0.0799, 0.26, 0.5001]], "relaxed_in": "r²SCAN", "starting_structure": "a calculated one from the Open Quantum Materials Database"}, "values": {"sites": {"Sc1": {"Vzz_1e21_V_per_m2": 0.68, "asymmetry": 0.43, "isotope": "45Sc", "quadrupole_coupling_size_MHz": 3.61, "highest_NQR_line_MHz": 0.759}, "Sc2": {"Vzz_1e21_V_per_m2": 0.63, "asymmetry": 0.49, "isotope": "45Sc", "quadrupole_coupling_size_MHz": 3.34, "highest_NQR_line_MHz": 0.698}, "Nb": {"Vzz_1e21_V_per_m2": 3.13, "asymmetry": 0.52, "Vzz_axis": "at 39° to its shortest bond (to C)", "isotope": "93Nb", "quadrupole_coupling_size_MHz": 24.2, "highest_NQR_line_MHz": 3.94}, "Ge1": {"Vzz_1e21_V_per_m2": -20.0, "asymmetry": 0.04, "isotope": "73Ge", "quadrupole_coupling_size_MHz": 94.7, "highest_NQR_line_MHz": 15.8}, "Ge2": {"Vzz_1e21_V_per_m2": -20.6, "asymmetry": 0.03, "isotope": "73Ge", "quadrupole_coupling_size_MHz": 97.8, "highest_NQR_line_MHz": 16.3}, "C1": {"Vzz_1e21_V_per_m2": -1.07, "asymmetry": 0.38}, "C2": {"Vzz_1e21_V_per_m2": 0.6, "asymmetry": 0.42}}}, "ground_state": {"method": "r²SCAN", "program": "dft", "energy_above_hull_meV_per_atom": 33, "magnetic_order": "none"}, "notes_on_the_results": {"notes": ["By Löwdin's projections, Nb's d orbitals hold 4.09 electrons, and dxy + dx²−y² − (dxz + dyz)/2 − dz² is +0.11, with z along the axis of Vzz. These counts move charge from anions to cations, so they compare only between sites with like neighbours, and to about 0.03 electron. A positive imbalance makes Vzz more positive, but uneven p orbitals, which aren't counted, often outweigh it.", "At Sc1, Sc2, Ge1, Ge2, C1 and C2, a coarser mesh of k-points may change the gradient by up to a quarter, or by 0.04 × 10²¹ V/m² where it is small."]}, "run_times": {"this_property": ["r²SCAN single point with electric field gradients, 2 runs (24 atoms): 39 s (243 k-points) and 64 s (484 k-points) on 16 vCPUs (Intel Xeon).", "r²SCAN single point (24 atoms, 243 k-points): 44 s on 16 vCPUs (Intel Xeon).", "Together these used 39 vCPU-minutes."]}}